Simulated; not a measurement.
{"material": "amorphous Si₅₀Sr₂₈Al₂₂ oxynitride with 23% N", "family": "silicate glasses and oxynitrides", "design": {"base": "Si", "second": "Al", "second_percent": 22, "third": "Sr", "third_percent": 28, "fourth": null, "fourth_percent": 0, "nitrogen": 23}, "nominal_atomic_percent": {"Al": 9.0, "N": 13.59, "O": 45.49, "Si": 20.46, "Sr": 11.46}, "method": "One cell of this glass, which learned potentials quenched from the melt and DFT then relaxed. One cell's values scatter about the glass's. Springs kept the hot anions from pairing. So fast a quench leaves more disorder than a real glass has, and the composition may really crystallise or unmix. VASP then calculated the cells in r²SCAN+rVV10 at one k-point, without spin. A cell counts as relaxed if no force is over 0.15 eV/Å. A learned potential proposes how the ions follow a strain or a field, and directions in which it slides are pinned. That can leave one cell's modulus a fifth too high. The moduli are Voigt's averages, an upper bound. Neighbours are counted within 1.32 times the cation's usual distance to its three nearest anions, and their means are over the cations. The mean bond length averages each kind of bond's median. The formation energy is from the elements' crystals and molecules, whose runs had their own cutoff and k-meshes, with no correction. The electrons' responses are plain r²SCAN's. The spectrum is of independent electrons on a finer mesh, with the empty bands raised by HSE06's shift. Tauc's line is fitted where α is 30,000 to 200,000 per cm, and no gap is given where it ends well below the cells' lowest transitions. The index is at 633 nm, from ε∞ in a finite field, with that spectrum's dispersion.", "check_against_measurements": {"summary": "Against measurements on dense films and bulk glasses of oxides and oxynitrides, this method's mean error, and its root-mean-square error in a change, were: density 1% low and 5% (45 cases); Young's modulus 18% low and 21% (29 cases); index 1% high and 3% (34 cases); dielectric constant κ 3% low and 37% (76 cases); Tauc gap 13% low and 23% (31 cases, and 1 with no value). Over amorphous materials of all sorts, they were 1% high and 2% for 50 bond lengths, and 1% high and 13% for 53 coordination numbers. No formation energy or thermal conductivity was compared.", "properties": {"density": {"bar": "met", "least_change_taken_as_resolved": "12%"}, "Young's modulus": {"bar": "missed, with an error in a change of 21% (23% among films), against a bar of 11% and 64% for predicting no change", "least_change_taken_as_resolved": "26%"}, "refractive index": {"bar": "missed, with an error in a change of 4.1% among films, against a bar of 3.5% and 19% for predicting no change", "least_change_taken_as_resolved": "7%"}, "dielectric constant κ": {"bar": "missed, with an error in a change of 37% (45% among films), against a bar of 15% and 90% for predicting no change", "least_change_taken_as_resolved": "45%"}, "Tauc gap": {"bar": "missed, with an error in a change of 23%, against a bar of 9% and 39% for predicting no change", "least_change_taken_as_resolved": "26%"}, "mean bond length": {"bar": "missed, with an error in a change of 2.7% among films, against a bar of 2% and 22% for predicting no change", "least_change_taken_as_resolved": "4%"}, "mean coordination number": {"bar": "missed, with an error in a change of 13% (15% among films), against a bar of 10% and 69% for predicting no change", "least_change_taken_as_resolved": "17%"}}}, "atoms_in_the_cell": {"Al": 9, "N": 13, "O": 45, "Si": 20, "Sr": 11}, "density_g_per_cm3": 3.209, "youngs_modulus_gpa": 83.042, "mean_coordination": 4.925, "mean_bond_length_angstrom": 2.104, "formation_energy_ev_per_atom": -2.727, "bulk_modulus_gpa": 64.791, "shear_modulus_gpa": 32.277, "failures": [], "structure_from_the_learned_potential": {"cubic_cell_side_angstrom": 11.156, "positions_angstrom": {"Al": [[7.126, 3.729, 7.464], [6.531, 1.538, 2.93], [2.168, 2.892, 0.62], [10.645, 2.006, 6.633], [8.55, 3.326, 4.633], [0.98, 0.732, 5.09], [8.739, 4.948, 2.098], [4.812, 6.489, 4.296], [2.584, 6.752, 6.689]], "N": [[0.571, 3.069, 10.848], [7.489, 2.061, 8.26], [10.597, 0.231, 6.027], [10.396, 2.351, 8.448], [1.435, 4.073, 8.409], [3.416, 5.912, 8.288], [8.776, 10.635, 8.139], [0.061, 10.302, 1.409], [3.375, 3.785, 10.477], [0.443, 10.214, 8.571], [8.83, 2.66, 10.736], [8.772, 5.028, 3.881], [11.136, 7.635, 0.73]], "O": [[5.381, 5.633, 10.22], [6.471, 6.48, 4.734], [11.121, 7.325, 9.001], [8.013, 1.947, 3.766], [4.511, 8.705, 10.751], [1.284, 5.881, 5.934], [1.767, 1.494, 9.001], [10.444, 8.773, 6.946], [2.456, 9.023, 1.285], [5.54, 4.288, 7.955], [1.937, 1.272, 1.274], [6.096, 10.839, 8.431], [8.464, 4.35, 8.494], [10.21, 4.199, 1.544], [4.162, 1.751, 6.524], [4.527, 7.357, 2.793], [3.041, 10.864, 7.685], [6.089, 11.145, 3.68], [9.725, 3.204, 5.868], [7.442, 3.928, 1.541], [5.969, 3.066, 10.785], [8.546, 6.474, 1.273], [8.761, 6.422, 6.139], [1.208, 8.176, 3.185], [4.837, 10.319, 5.837], [2.804, 10.637, 10.167], [2.544, 11.118, 5.127], [1.126, 2.224, 5.977], [1.659, 5.854, 10.578], [7.051, 0.621, 6.145], [7.271, 4.156, 5.763], [3.814, 7.243, 5.538], [2.709, 3.709, 2.122], [9.589, 8.388, 2.814], [4.102, 4.853, 3.975], [0.451, 0.755, 3.471], [7.088, 1.297, 1.237], [8.459, 8.841, 0.392], [4.863, 4.81, 1.432], [1.941, 8.261, 7.319], [5.978, 7.021, 8.094], [1.953, 8.308, 10.064], [5.101, 2.558, 2.926], [7.356, 9.39, 5.233], [10.359, 1.532, 1.378]], "Si": [[7.778, 5.653, 5.095], [0.781, 8.866, 1.759], [10.243, 10.462, 7.366], [0.72, 2.775, 9.192], [2.48, 4.908, 9.394], [5.116, 5.761, 8.546], [7.354, 2.721, 0.51], [0.546, 8.565, 8.022], [8.842, 2.815, 9.019], [0.783, 7.229, 10.441], [7.396, 0.411, 7.762], [3.665, 0.282, 6.254], [10.292, 2.954, 0.551], [6.375, 10.636, 5.2], [0.555, 0.672, 1.855], [4.248, 3.868, 2.687], [3.022, 9.2, 10.927], [9.382, 7.876, 1.295], [4.9, 4.296, 11.03], [1.897, 11.067, 8.865]], "Sr": [[10.619, 7.037, 4.546], [6.195, 7.414, 0.866], [2.463, 6.236, 2.002], [10.536, 5.096, 7.353], [4.541, 8.939, 8.213], [7.871, 8.268, 7.294], [4.793, 1.766, 8.928], [9.33, 10.896, 10.785], [9.235, 10.76, 3.732], [3.452, 9.274, 3.752], [2.842, 3.782, 6.139]]}}, "structure_relaxed_by_dft": {"cubic_cell_side_angstrom": 11.138, "positions_angstrom": {"Al": [[7.082, 3.699, 7.464], [6.488, 1.524, 2.926], [2.157, 2.907, 0.6], [10.631, 1.981, 6.61], [8.51, 3.32, 4.625], [1.012, 0.734, 5.072], [8.719, 4.958, 2.103], [4.792, 6.494, 4.303], [2.567, 6.744, 6.679]], "N": [[0.556, 3.06, 10.816], [7.458, 2.032, 8.262], [10.612, 0.207, 5.994], [10.369, 2.321, 8.43], [1.421, 4.074, 8.388], [3.404, 5.914, 8.277], [8.768, 10.609, 8.104], [0.068, 10.307, 1.346], [3.366, 3.776, 10.45], [0.437, 10.197, 8.569], [8.812, 2.645, 10.727], [8.744, 5.021, 3.887], [11.135, 7.618, 0.757]], "O": [[5.369, 5.629, 10.203], [6.447, 6.472, 4.739], [11.1, 7.313, 9.011], [7.972, 1.942, 3.752], [4.522, 8.7, 10.734], [1.258, 5.893, 5.923], [1.775, 1.496, 8.968], [10.444, 8.74, 6.933], [2.461, 9.033, 1.291], [5.496, 4.256, 7.948], [1.955, 1.281, 1.239], [6.081, 10.778, 8.403], [8.43, 4.323, 8.482], [10.188, 4.226, 1.528], [4.203, 1.737, 6.565], [4.499, 7.351, 2.795], [3.035, 10.825, 7.661], [6.054, 11.11, 3.669], [9.686, 3.159, 5.85], [7.431, 3.924, 1.548], [5.958, 3.06, 10.766], [8.522, 6.487, 1.283], [8.738, 6.414, 6.149], [1.208, 8.228, 3.207], [4.854, 10.278, 5.838], [2.815, 10.624, 10.14], [2.593, 0.001, 5.099], [1.131, 2.225, 5.966], [1.662, 5.834, 10.575], [7.047, 0.609, 6.127], [7.246, 4.144, 5.765], [3.813, 7.24, 5.557], [2.685, 3.717, 2.112], [9.584, 8.42, 2.793], [4.078, 4.858, 3.972], [0.496, 0.724, 3.451], [7.04, 1.29, 1.236], [8.495, 8.843, 0.335], [4.859, 4.79, 1.434], [1.952, 8.248, 7.342], [5.979, 6.984, 8.059], [1.955, 8.295, 10.069], [5.052, 2.538, 2.937], [7.392, 9.367, 5.194], [10.353, 1.556, 1.411]], "Si": [[7.757, 5.647, 5.101], [0.781, 8.881, 1.761], [10.233, 10.435, 7.334], [0.71, 2.768, 9.163], [2.47, 4.902, 9.374], [5.099, 5.741, 8.529], [7.339, 2.715, 0.515], [0.549, 8.548, 8.034], [8.817, 2.79, 9.006], [0.79, 7.209, 10.449], [7.379, 0.392, 7.747], [3.695, 0.273, 6.254], [10.272, 2.962, 0.555], [6.385, 10.597, 5.184], [0.575, 0.678, 1.832], [4.222, 3.865, 2.687], [3.031, 9.194, 10.916], [9.381, 7.877, 1.28], [4.885, 4.29, 11.009], [1.895, 11.048, 8.839]], "Sr": [[10.592, 7.147, 4.595], [6.175, 7.419, 0.883], [2.416, 6.239, 2.068], [10.496, 5.069, 7.31], [4.507, 8.873, 8.177], [7.855, 8.254, 7.297], [4.757, 1.689, 8.985], [9.38, 10.894, 10.716], [9.231, 10.787, 3.672], [3.49, 9.323, 3.694], [2.869, 3.761, 6.16]]}}, "run_times": ["melt and quench on the learned potential PET-MAD-S 1.6 (with VASP's single points, to correct its pressure), 6 runs (98 to 100 atoms): 6,615 to 7,446 s each on 4 vCPUs (AMD EPYC).", "r²SCAN+rVV10 relaxation in VASP, 6 runs (98 to 100 atoms): 371 to 1,122 s each on 16 vCPUs (AMD EPYC, Intel Xeon).", "r²SCAN response to a field in VASP, 4 runs (98 to 100 atoms): 1,337 to 1,668 s each on 16 vCPUs (AMD EPYC).", "r²SCAN+rVV10 force constants in VASP, 4 runs (98 to 100 atoms): 416 to 1,043 s each on 16 vCPUs (AMD EPYC, Intel Xeon).", "r²SCAN+rVV10 elastic constants in VASP, 6 runs (98 to 100 atoms): 878 to 1,332 s each on 16 vCPUs (AMD EPYC, Intel Xeon).", "HSE06 levels in VASP, 4 runs (98 to 100 atoms): 133 to 202 s each on 16 vCPUs (AMD EPYC, Intel Xeon).", "r²SCAN optical spectrum in VASP, 4 runs (98 to 100 atoms): 467 to 798 s each on 16 vCPUs (AMD EPYC)."]}